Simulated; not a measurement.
{"formula": "Hf3Zr2Sn2", "space_group": "C2/m", "property": "plasma frequency and Fermi velocity", "method": {"name": "r²SCAN", "program": "The DFT code and BoltzTraP2 26.3.1", "known_error": "In our tests on 28 metals, its plasma frequencies missed the measured ones by 13% in the median and were mostly too high, most of all in the magnets Fe and FeSn, at 1.7 and 2.6 times the measured."}, "notes": ["BoltzTraP2 interpolated the bands from 2695 irreducible k-points. The sums over the Fermi surface are at 300 K, without spin–orbit coupling. The plasma frequency is Drude's, unscreened. All electrons are taken to have one mean free path λ, which isn't calculated. Correlations that make electrons heavier are left out."], "structure": {"cell": {"a": 10.434, "b": 4.06, "c": 7.345, "beta": 95.48}, "sites": [["Hf", "2a", 0, 0, 0], ["Hf", "4i", 0.2865, 0, 0.8623], ["Zr", "4i", 0.1389, 0, 0.427], ["Sn", "4i", 0.4217, 0, 0.2724]], "relaxed_in": "r²SCAN", "starting_structure": "a calculated one from the Alexandria database"}, "values": {"plasma_frequency_eV": 2.38, "rms_fermi_velocity_1e5_m_per_s": 2.62, "resistivity_times_mean_free_path_1e-16_ohm_m2": 24.4, "lowest_plasma_frequency_eV": 2.13, "highest_plasma_frequency_eV": 2.67, "resistivity_times_mean_free_path_along_best_axis_1e-16_ohm_m2": 19.7, "resistivity_times_mean_free_path_along_worst_axis_1e-16_ohm_m2": 30.0}, "ground_state": {"method": "r²SCAN", "program": "dft", "energy_above_hull_meV_per_atom": 94, "magnetic_order": "none"}, "notes_on_the_results": {"notes": ["The plasma frequency is 2.67 eV at 20° from c, 2.29 at 11° from [101] and 2.13 along b, with a root mean square of 2.38. On their own k-mesh, these sums have 0.70 states per eV and atom at the Fermi level.", "The resistivity times λ is 19.7 × 10⁻¹⁶ Ω m² at 20° from c, 25.9 at 11° from [101] and 30.0 along b, with a harmonic mean of 24.4."]}, "run_times": {"this_property": ["r²SCAN single point with band energies, 8 runs (7 atoms, 300 k-points): from 10 s (bands at 148 k-points) to 40 s (bands at 320 k-points) on 16 vCPUs, summing to 2.7 min.", "BoltzTraP2, band interpolation and Boltzmann transport, 4 runs (7 atoms, 5 bands): from 3 s (148 irreducible k-points) to 38 s (2,695 irreducible k-points) on 4 vCPUs (AMD EPYC), summing to 51 s.", "Together these used 46 vCPU-minutes."]}}